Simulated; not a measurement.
{"formula": "NaTlFe2Br8", "space_group": "C2/m", "property": "band gap", "method": {"name": "HSE06, without phonons or spin–orbit coupling, but for the values that name the coupling", "program": "dft", "known_error": "In our tests on 44 magnetic insulators of 3d metals, HSE06 missed the measured gap, mostly an edge of absorption, by 0.7 eV on average, and was usually too wide."}, "notes": ["Whether the gap is direct is judged in the zone of the magnetic cell, which is twice as large as the crystal's primitive cell and folds its bands.", "Excitations within a partly filled d shell can absorb light far below this gap.", "That is with the moments along c, and is only an estimate, since a magnet's band edges may be other states in the two methods.", "The remaining notes are on the crystal's structure and ground state.", "r²SCAN+U+rVV10 can choose the wrong magnetic order, or give one to a crystal that really has none."], "caution": "The crystal's structure or ground state is in some doubt; see the notes after the results.", "values": {"band_gap_eV": 2.8, "gap_type": "indirect", "least_direct_gap_eV": 2.85, "band_gap_with_spin_orbit_eV": 2.74, "sizes_of_the_largest_moments_within_atomic_spheres_μB": {"Fe": 3.92, "Br": 0.14}}, "structure": {"cell": {"a": 10.792, "b": 7.719, "c": 9.659, "beta": 96.49}, "sites": [["Na", "2a", 0, 0, 0], ["Tl", "2c", 0, 0, 0.5], ["Fe", "4i", 0.3984, 0, 0.2282], ["Br", "4i", 0.2686, 0, 0.0178], ["Br", "4i", 0.3051, 0, 0.4357], ["Br", "8j", 0.0293, 0.2527, 0.2297]], "relaxed_in": "r²SCAN+U+rVV10 (U = 2.5 eV on Fe)", "starting_structure": "a calculated one from the Alexandria database"}, "ground_state": {"method": "r²SCAN+U+rVV10", "program": "dft", "energy_above_hull_meV_per_atom": 42, "band_gap_eV": 2.11, "band_gap_with_spin_orbit_eV": 2.05, "magnetic_order": "antiferromagnetic"}, "notes_on_the_results": {"notes": ["The gap with spin–orbit coupling is HSE06's, less the 0.06 eV that the coupling takes from the gap in r²SCAN+U+rVV10 on this structure.", "The remaining notes are on the crystal's structure and ground state.", "In its magnetic order, a distortion shifts atoms by up to 0.02 Å, which is averaged out in the structure that is given."]}, "run_times": {"this_property": ["HSE06 single point with band energies (24 atoms, 12 k-points, bands at 9 k-points, spin-polarised): 1.8 min on 32 vCPUs (Intel Xeon)."]}}